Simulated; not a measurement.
{"property": "binding energies and charge levels of a defect pair", "host": "zinc-blende GaSb", "formula": "GaSb", "space_group": "F-43m", "defect": "a vacancy of Sb next to an interstitial H", "symbol": "v_Sb–H_i", "method": "The defects' values and the gaps are calculated by DFT, and not measured. The main ones are the hybrid HSE06's, with r²SCAN's beside them where those were obtained. The program is the DFT code (and for some runs version 0.2.0), a plane-wave PAW code, at 420 eV, with one mean-value k-point in each supercell. In every functional the cell is held at r²SCAN's lattice, and the host's sites and the distances between them are r²SCAN's. At each charge r²SCAN relaxed many starts in the small cell (sites, bonds made or broken, spins and random moves), and the best of those in the main cell. HSE06 then relaxed the best few at the charges that might be stable, with further starts where a carrier might settle on one atom. In the main cell the lowest states' energies add r²SCAN's change from that k-point to a 2×2×2 mesh. Charged cells have Kumagai and Oba's correction (Phys. Rev. B 89, 195205), by our own code, with the static permittivity. Band edges are the perfect crystal's in the same functional, a hybrid's from a coarse mesh plus r²SCAN's change to a fine one, and they aren't shifted to the measured gap. As a check of the size, r²SCAN's lowest structures were relaxed again in the large cell. There is no spin–orbit coupling, dispersion term or vibrational energy. Each run's spin is collinear and fixed. Open shells with no net spin were tried only on dangling bonds in a covalent crystal, or where some moments had turned over by themselves. Holes on separate anions were mostly tried only with parallel spins, so their net spin is undecided.", "known_error": "Against 60 measured levels of pairs, most of them in Si and none a deep one in an oxide, this method's HSE06 missed by 0.09 eV on average and by at most 0.42, so close levels or spins may be in the wrong order, and 14 of the 60 came out metastable or at or beyond a band's edge. Against 18 measured binding energies HSE06 missed by 0.21 eV on average and by at most 0.74, nearly always binding too strongly. Other functionals' values weren't checked against measurements. Levels in wide-gap oxides and nitrides are probably less sure, since they move with the share of exact exchange. The large cell moved about 95% of r²SCAN's levels and bindings by 0.09 eV or less, though it tends to move a layered host's further. Searching 61 defects again, with three times the random moves, found a lower state in HSE06 for 5 of them, by 0.2 to 0.5 eV, and at 7 of 183 stable charges.", "definitions": "The two parts are nearest neighbours of their kinds of site, and an interstitial lies beside its partner or on an atom beside it. A binding energy is the separate parts' energy less the pair's, so it's positive where they attract. At a fixed charge the parts share it in the cheapest way that their counted states allow, which may leave a hole (h⁺) or an electron (e⁻) to the crystal. At a given Fermi level each has its own stable charge, and electrons come and go at that level. A neutral defect is the lowest of its neutral state and its charged ones with their carriers given to the crystal, at the band's edge or self-trapped. Each charge has the lowest sites, shape and spin that were found for it, so a level may join states on unlike sites. Levels are thermodynamic. Stable charges, structures and unlabelled values are HSE06's. A level at or just beyond an edge is of a localised state, and may lie inside the real gap, above all where HSE06's is too narrow. Another functional's values are for the same charges, from its own valence band, and may lie outside its own gap. They're left out where no such state was obtained in it, or its lowest isn't counted. A state isn't counted if a carrier has over 30% of its weight spread on the far half of the atoms, so shallow, hydrogen-like levels are missing, and such a donor or acceptor shows as charged across the gap. Nor is one in which the host breaks down at an extreme charge, by joining its anions with more holes than the parts bring or by further atoms leaving their sites, though most that have a milder charge's shape do count, as do most pairs with v_O at +2. Such states weren't searched in full. A state's energy is its cell's less the perfect cell's, with its electrons exchanged at the valence band's top and no reservoir for its atoms. Its nearest atoms are in Å from its middle. An atom's moment is the spin in its share of the cell, which can be a neighbour's dangling bond's. A small v is a vacancy.", "notes_with_values_in_HSE06_unless_they_name_another_method": ["Some of these results are doubtful; see the notes after them."], "band_gap_eV": {"HSE06": 0.76, "r2SCAN": 0.41}, "binding_energies": {"at_fixed_charge": [{"reaction": "v_Sb(+1) + H_i(+1) → v_Sb–H_i(+2)", "binding_eV": {"HSE06": 1.46, "r2SCAN": 1.37, "r2SCAN_in_the_large_cell": 1.36}}, {"reaction": "v_Sb(-1) + H_i(+1) → v_Sb–H_i(0)", "binding_eV": {"HSE06": 1.78, "r2SCAN": 1.72, "r2SCAN_in_the_large_cell": 1.69}}, {"reaction": "v_Sb(0) + H_i(-1) → v_Sb–H_i(-1)", "binding_eV": {"HSE06": 1.77, "r2SCAN": 1.76, "r2SCAN_in_the_large_cell": 1.78}}], "by_fermi_level_in_HSE06": [{"fermi_level": "the valence band's top", "reaction": "v_Sb(+1) + H_i(+1) → v_Sb–H_i(+2)", "binding_eV": {"HSE06": 1.46}}, {"fermi_level": "mid-gap", "reaction": "v_Sb(+1) + H_i(+1) + 2 e⁻ → v_Sb–H_i(0)", "binding_eV": {"HSE06": 1.73}}, {"fermi_level": "the conduction band's bottom", "reaction": "v_Sb(-1) + H_i(-1) → v_Sb–H_i(-1) + e⁻", "doubt": "Undecided, since in HSE06 it would move by -0.4 eV with the rearranged states that aren't counted.", "binding_eV": {"HSE06": 1.31}}], "between_neutral_defects_in_HSE06": {"binding_eV": {"HSE06": 2.24}, "with_their_carriers_in_the_crystal": ["H_i(+1)"]}}, "stable_charges_in_HSE06": [2, 0, -1], "charge_transition_levels": [{"transition": "(+2/0)", "above_valence_band_eV": {"HSE06": 0.24, "r2SCAN": 0.01, "r2SCAN_in_the_large_cell": 0.01}, "below_conduction_band_in_HSE06_eV": 0.52}, {"transition": "(0/-1)", "above_valence_band_eV": {"HSE06": 0.69, "r2SCAN": 0.45, "r2SCAN_in_the_large_cell": 0.43}, "below_conduction_band_in_HSE06_eV": 0.07}], "levels_of_metastable_charges_between": [{"transition": "(+2/+1)", "above_valence_band_eV": {"HSE06": 0.41, "r2SCAN": 0.15}, "below_conduction_band_in_HSE06_eV": 0.35}, {"transition": "(+1/0)", "above_valence_band_eV": {"HSE06": 0.07, "r2SCAN": -0.13}, "below_conduction_band_in_HSE06_eV": 0.69}], "levels_at_or_just_beyond_an_edge_in_HSE06": [{"transition": "(-1/-3)", "above_valence_band_eV": {"HSE06": 0.81, "r2SCAN": 0.61}, "below_conduction_band_in_HSE06_eV": -0.06}], "parts_alone": {"v_Sb": {"stable_charges_in_HSE06": [1, -1], "charge_transition_levels": [{"transition": "(+1/-1)", "above_valence_band_eV": {"HSE06": 0.4, "r2SCAN": 0.19, "r2SCAN_in_the_large_cell": 0.18}, "below_conduction_band_in_HSE06_eV": 0.36}], "levels_of_metastable_charges_between": [{"transition": "(+1/0)", "above_valence_band_eV": {"HSE06": 0.51, "r2SCAN": 0.27, "r2SCAN_in_the_large_cell": 0.27}, "below_conduction_band_in_HSE06_eV": 0.25}, {"transition": "(0/-1)", "above_valence_band_eV": {"HSE06": 0.29, "r2SCAN": 0.12, "r2SCAN_in_the_large_cell": 0.09}, "below_conduction_band_in_HSE06_eV": 0.46}], "levels_at_or_just_beyond_an_edge_in_HSE06": [{"transition": "(+3/+1)", "above_valence_band_eV": {"HSE06": -0.08, "r2SCAN": -0.31, "r2SCAN_in_the_large_cell": -0.31}, "below_conduction_band_in_HSE06_eV": 0.84}, {"transition": "(-1/-2)", "above_valence_band_eV": {"HSE06": 0.83, "r2SCAN": 0.61, "r2SCAN_in_the_large_cell": 0.59}, "below_conduction_band_in_HSE06_eV": -0.07}]}, "H_i": {"stable_charges_in_HSE06": [1, -1], "charge_transition_levels": [{"transition": "(+1/-1)", "above_valence_band_eV": {"HSE06": 0.49, "r2SCAN": 0.3, "r2SCAN_in_the_large_cell": 0.31}, "below_conduction_band_in_HSE06_eV": 0.27}], "levels_of_metastable_charges_between": [{"transition": "(0/-1)", "above_valence_band_eV": {"HSE06": 0.17, "r2SCAN": 0.05, "r2SCAN_in_the_large_cell": 0.05}, "below_conduction_band_in_HSE06_eV": 0.59}]}}, "states": [{"method": "HSE06, with r²SCAN's change to the finer mesh in its energy", "charge": 2, "stable_for_fermi_levels_eV": [0.0, 0.24], "net_spin_μB": 0, "structure": "One H lies between the sites, with 1 Ga at 1.59 Å. A 4-fold site of Sb is empty, 0.95 Å from the H.", "energy_eV": {"HSE06": 6475.302}, "of_which_Kumagai_Oba_correction_eV": 0.126, "nearest_atoms": ["H -0.28 0.28 0.27", "Ga -1.19 1.19 1.19", "Ga -1.56 -2.09 -2.09", "Ga 2.09 1.57 -2.09", "Ga 2.11 -2.11 1.58", "Sb -2.77 2.77 -0.24", "Sb -2.77 -0.25 2.77", "Sb 0.25 2.77 2.77"]}, {"method": "HSE06, with r²SCAN's change to the finer mesh in its energy", "charge": 1, "stable_for_fermi_levels_eV": null, "net_spin_μB": 1, "structure": "One H lies between the sites, with 1 Ga at 1.59 Å. A 4-fold site of Sb is empty, 0.99 Å from the H. Its largest moments, in μB, are 0.40 on Ga.", "energy_eV": {"HSE06": 6475.712}, "of_which_Kumagai_Oba_correction_eV": -0.003}, {"method": "HSE06, with r²SCAN's change to the finer mesh in its energy", "charge": 0, "stable_for_fermi_levels_eV": [0.24, 0.69], "net_spin_μB": 0, "structure": "One H lies between the sites, with 1 Ga at 1.57 Å. A 4-fold site of Sb is empty, 1.12 Å from the H. Of the host's other atoms, these have drawn together: Ga–Ga from 4.34 to 2.88 Å.", "energy_eV": {"HSE06": 6475.78}, "of_which_Kumagai_Oba_correction_eV": 0, "nearest_atoms": ["H 0.30 -0.37 0.30", "Ga 1.24 -1.22 1.24", "Ga 0.69 1.92 -1.34", "Ga -1.34 1.92 0.70", "Ga -2.10 -1.43 -2.10", "Sb -0.26 -2.73 2.80", "Sb 2.80 -2.73 -0.26", "Sb 2.76 0.34 2.76"], "next_state_found": {"method": "HSE06, with r²SCAN's change to the finer mesh in its energy", "higher_by_eV": {"HSE06": 0.2}, "net_spin_μB": 0, "structure": "One H lies between the sites, with 1 Ga at 1.57 Å. A 4-fold site of Sb is empty, 1.11 Å from the H."}}, {"method": "HSE06, with r²SCAN's change to the finer mesh in its energy", "charge": -1, "stable_for_fermi_levels_eV": [0.69, 0.76], "net_spin_μB": 1, "structure": "One H lies between the sites, with 1 Ga at 1.57 Å. A 4-fold site of Sb is empty, 1.13 Å from the H. Of the host's other atoms, these have drawn together: Ga–Ga from 4.34 to 2.83 Å. Its largest moments, in μB, are 0.37 on Ga.", "energy_eV": {"HSE06": 6476.471}, "of_which_Kumagai_Oba_correction_eV": 0.134, "nearest_atoms": ["H 0.31 -0.31 0.36", "Ga 1.24 -1.24 1.23", "Ga -1.35 -0.65 -1.87", "Ga 0.66 1.35 -1.87", "Ga -1.72 1.72 1.00", "Sb -0.28 -2.78 2.75", "Sb 2.78 0.28 2.75", "Sb 2.76 -2.76 -0.32"], "next_state_found": {"method": "HSE06, with r²SCAN's change to the finer mesh in its energy", "higher_by_eV": {"HSE06": 0.04}, "net_spin_μB": 1, "structure": "One Ga lies between the sites, with 1 H at 2.62 Å, 3 Sb at 2.77 to 2.99 Å and 2 Ga at 2.95 to 2.96 Å. One H lies between the sites, with 1 Ga at 1.57 Å. A 4-fold site of Sb is empty, 1.69 Å from the Ga and 1.18 Å from the H. A 4-fold site of Ga is empty, 1.09 Å from the Ga and 3.37 Å from the H. The two empty sites are 2.66 Å apart. Those two atoms are 2.62 Å apart. Its largest moments, in μB, are 0.16 on Ga and 0.16 on Ga."}}, {"method": "HSE06, with r²SCAN's change to the finer mesh in its energy", "charge": -2, "stable_for_fermi_levels_eV": null, "net_spin_μB": 2, "structure": "One H lies between the sites, with 1 Ga at 1.57 Å. A 4-fold site of Sb is empty, 1.15 Å from the H. Its largest moments, in μB, are 0.22 on Ga, 0.22 on Ga and 0.22 on Ga.", "energy_eV": {"HSE06": 6477.291}, "of_which_Kumagai_Oba_correction_eV": 0.393}, {"method": "HSE06, with r²SCAN's change to the finer mesh in its energy", "charge": -3, "stable_for_fermi_levels_eV": null, "net_spin_μB": 1, "structure": "One H lies between the sites, with 1 Ga at 1.58 Å. A 4-fold site of Sb is empty, 1.16 Å from the H. Of the host's other atoms, these have drawn together: Ga–Ga from 4.34 to 2.84 Å. Its largest moments, in μB, are 0.14 on Ga and 0.14 on Ga.", "energy_eV": {"HSE06": 6478.095}, "of_which_Kumagai_Oba_correction_eV": 0.759}], "search": {"charges_tried": [-4, -3, -2, -1, 0, 1, 2, 3, 4, 5, 6], "r2SCAN_relaxations_in_the_small_cell": 582, "r2SCAN_relaxations_in_the_main_cell": 76, "HSE06_relaxations": 17}, "host_crystal": {"lattice": "relaxed in r²SCAN", "primitive_cell_Å": ["3.0663 -3.0663 0.0000", "-3.0662 0.0000 -3.0659", "3.0663 3.0663 0.0000"], "atoms_Å": ["Ga 3.0663 3.0663 0.0000", "Sb 1.5332 -1.5332 -1.5330"], "static_permittivity_in_r2SCAN_xx_yy_zz": [16.8, 16.8, 16.8], "supercells": {"small": {"atoms": 64, "nearest_image_Å": 12.3}, "main": {"atoms": 216, "nearest_image_Å": 18.4, "matrix": [[3, 6, 3], [3, 0, 3], [3, 0, -3]], "k_point": [0.23, -0.23, -0.25]}, "large": {"atoms": 384, "nearest_image_Å": 24.5}}}, "notes_on_the_results": {"notes_with_values_in_HSE06_unless_they_name_another_method": ["v_Sb–H_i(-1) is metastable: in r²SCAN the same atoms are 0.30 eV lower as another defect, which isn't counted and wasn't itself searched. There: One Ga lies 0.35 Å from a 4-fold site of Sb, with 3 Ga at 2.43 to 2.45 Å. One H lies between the sites, with 1 Sb at 1.70 Å. A 4-fold site of Ga is empty, 3.01 Å from the Ga and 1.16 Å from the H. Those two atoms are 3.54 Å apart. No atom near it has a moment of 0.1 μB.", "v_Sb–H_i(-3) is metastable: in r²SCAN the same atoms are 0.21 eV lower as another defect, which isn't counted and wasn't itself searched. There: One Ga lies 0.65 Å from a 4-fold site of Sb, with 1 H at 1.77 Å and 2 Ga at 2.48 Å. One H lies between the sites, with 2 Ga at 1.63 to 1.77 Å. A 4-fold site of Ga is empty, 2.19 Å from the Ga and 2.96 Å from the H. Those two atoms are 1.77 Å apart. Its largest moments, in μB, are 0.29 on Ga.", "v_Sb–H_i(-3) is metastable: in HSE06 the same atoms are 0.11 eV lower as another defect, which isn't counted and wasn't itself searched. There: One Ga lies 0.75 Å from a 4-fold site of Sb, with 1 H at 1.82 Å, 2 Ga at 2.51 Å and 1 Sb at 3.22 Å. One H lies between the sites, with 2 Ga at 1.63 to 1.82 Å. A 4-fold site of Ga is empty, 2.10 Å from the Ga and 2.96 Å from the H. Those two atoms are 1.82 Å apart. Its largest moments, in μB, are 0.25 on Ga.", "In HSE06, for Fermi levels from 0.39 to 0.76 eV, the atoms of v_Sb–H_i are lowest at the charge -2, by up to 0.68 eV, with an atom on or near another's site. That is taken as another defect and isn't counted, so the charges that are given as stable there are only metastable. There: One Ga lies 0.46 Å from a 4-fold site of Sb, with 1 H at 1.73 Å and 2 Ga at 2.45 Å. One H lies between the sites, with 2 Ga at 1.68 to 1.73 Å. A 4-fold site of Ga is empty, 2.86 Å from the Ga and 2.98 Å from the H. Those two atoms are 1.73 Å apart.", "v_Sb(-1) is metastable: in r²SCAN the same atoms are 0.49 eV lower as another defect, which isn't counted and wasn't itself searched. There: One Ga lies 0.33 Å from a 4-fold site of Sb, with 3 Ga at 2.44 to 2.47 Å. A 4-fold site of Ga is empty, 2.99 Å from the Ga.", "v_Sb(-2) is metastable: in r²SCAN the same atoms are 0.91 eV lower as another defect, which isn't counted and wasn't itself searched. There: One Ga lies 0.34 Å from a 4-fold site of Sb, with 3 Ga at 2.44 to 2.45 Å. A 4-fold site of Ga is empty, 3.00 Å from the Ga. Its largest moments, in μB, are 0.11 on Sb and 0.10 on Sb.", "In HSE06, for Fermi levels from 0.31 to 0.76 eV, the atoms of v_Sb are lowest at the charge -3, by up to 1.06 eV, with an atom on or near another's site. That is taken as another defect and isn't counted, so the charges that are given as stable there are only metastable. There: One Ga lies 0.33 Å from a 4-fold site of Sb, with 3 Ga at 2.45 Å. A 4-fold site of Ga is empty, 2.98 Å from the Ga.", "H_i(-1) has more of the host's atoms off their sites than at +1, so its further carriers may be held by the rearranged host as much as by the defect."]}, "run_times": ["search of many r²SCAN relaxations, four at a time, in the small cell, 16 runs (63 to 65 atoms): 776 to 4,268 s each on 16 vCPUs (AMD EPYC).", "r²SCAN relaxation, in the main cell, 77 runs: 6 to 47 s each on one H100.", "HSE06 band edges, in the primitive cell (2 atoms): 10 s on 32 vCPUs (AMD EPYC).", "r²SCAN band edges, in the primitive cell, 2 runs (2 atoms): 6 to 26 s each on 32 vCPUs (AMD EPYC).", "HSE06 relaxation, in the main cell, 18 runs: 19 to 1,501 s each on one H100.", "r²SCAN single point, in the main cell on 2×2×2 k-points, 24 runs: 12 to 26 s each on one H100.", "r²SCAN single point, in the main cell, 11 runs: 5 to 9 s each on one H100.", "r²SCAN relaxation, in the large cell, 6 runs: 14 to 91 s each on one H100."]}